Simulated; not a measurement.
{"material": "Pca2₁ HfO₂(100) on Fm-3m TiC(100)", "what": "A dielectric film's permittivity, and the inverse capacitance of its ideal interface, calculated in r²SCAN+rVV10", "check_against_measurements": "The interface capacitance from this method failed its check against measurements, so it is only an ideal, abrupt interface's and shouldn't be taken for a real device's. On six measured capacitors it did worse than guessing, being about 60 m²/F too low for two of amorphous Al₂O₃, for which sapphire stood in, and from 7 too low to 9 too high for the others. The permittivities were far better than guessing, but also missed the bars that were set beforehand: the static one through a few crystals with soft modes, and the electronic one narrowly.", "cell": {"method": "Both lattices are from r²SCAN+rVV10 in VASP, and the electrode is strained to fit the film. This is the pair's smallest fit, whose faces needn't be those that would grow. The learned potential PET-MAD, with D3's dispersion, relaxed 32 placings and chose the endings and how the two lie. r²SCAN+rVV10 in our DFT code then relaxed the stack to 0.01 eV/Å, within any symmetry that it nearly had, and with the electrode's last 3 Å held where that potential left it. The DFT runs have no spin. It wasn't searched for unstable modes, and nothing tests whether the two would react.", "film": {"bulk_lattice_lengths_A": [5.223, 5.015, 5.037], "atoms": 108, "thickness_between_outer_atoms_A": 22.8, "plane_at_the_interface_before_relaxing": "2 O"}, "electrode": {"bulk_lattice_lengths_A": [4.326, 4.326, 4.326], "atoms": 50, "thickness_between_outer_atoms_A": 8.6, "plane_at_the_interface_before_relaxing": "5 Ti and 5 C", "strain_in_the_plane": "+4.2% and +3.7%"}, "shortest_distance_across": "1.95 Å, from the electrode's Ti to the film's O"}, "definitions": "The permittivity is along the film's normal. For a film of thickness t, 1/C per area is t/(ε ε₀) plus this one interface's inverse capacitance, and a capacitor's other interface adds its own. t counts from where the film would begin if all its atoms had the density of its middle, and each Å by which that plane is moved into the film adds 11.29/ε m²/F. A negative value only means that the film acts thinner than t. The added oxide thickness is the same quantity in Å of SiO₂. The electrode's imperfect screening is included. A small part of that, the Fermi level's rise within its bands, was worked out from its levels outside the program. Here t counts from 1.33 Å above the electrode's highest atom. Our DFT code's own output counts t from the input's dielectric_boundary, midway between the two sides, and lacks that small part, so it prints another value.", "with_relaxed_ions": {"method": "r²SCAN+rVV10, on 4×4 k-points with 0.15 eV of Gaussian smearing. A charged sheet over the film draws in 3×10¹² electrons per cm², and the values come from a straight line through the potential's change in the film. The ions relax in its field, at 0 K, with the film free along its normal and in shear but clamped in its plane. Constant forces cancel those that the first relaxation left.", "program": "Our DFT code (PAW, 500 eV)", "known_error": "The permittivity was a median of 4% from measurements at room temperature, on 39 crystals, but four of the five measured above 30 came out 18 to 110% too high. The inverse capacitance failed its check, and in trials on about 40 stacks a thicker film, a tighter relaxation or an electrode's finer k-mesh moved it by up to 0.8 m²/F, but for one that then fell into another structure.", "warnings": ["Some of these results are doubtful; see the notes after them."], "errors_from_the_lines_bend_and_any_leak_alone": {"permittivity": 0.2, "inverse_capacitance_m2_per_F": 0.08}, "static_permittivity": 18.6, "inverse_interface_capacitance_m2_per_F": 0.6, "added_oxide_thickness_A": 0.2, "notes_on_the_results": {"warnings": ["The gate stack's results may be inaccurate because the permittivity varies by 1.1% near the middle of the film. Use a thicker film of one material."]}}, "with_frozen_ions": {"method": "r²SCAN+rVV10, on 4×4 k-points with 0.15 eV of Gaussian smearing. A charged sheet over the film draws in 3×10¹² electrons per cm², and the values come from a straight line through the potential's change in the film. The ions are frozen.", "program": "Our DFT code (PAW, 500 eV)", "known_error": "The permittivity was 5% too high on average, against 36 measured crystals. This inverse capacitance wasn't compared with measurements. A k-mesh twice as fine moved it by up to 0.3 m²/F on ten electrodes. VASP repeated it within 0.5 on five of the six stacks that had a value in both codes.", "errors_from_the_lines_bend_and_any_leak_alone": {"permittivity": 0.03, "inverse_capacitance_m2_per_F": 0.2}, "electronic_permittivity": 4.64, "inverse_interface_capacitance_m2_per_F": 1.5, "added_oxide_thickness_A": 0.5}, "bulk_crystal": {"method": "The dielectric response of the film's bulk crystal in r²SCAN+rVV10, along the film's normal, at 0 K and in a fixed cell", "program": "our DFT code", "known_error": "Against measurements, the electronic value was 5% too high on average (41 crystals). The static one was a median of 5% off (43), but up to 60% too high where a mode is soft, and over three times too high in rutile.", "pressure_at_this_lattice_GPa": 0.8, "static_permittivity": 18.5, "electronic_permittivity": 4.67}, "structure": {"about": "As relaxed above. The first 108 atoms are the film's.", "cell_in_the_plane_A": [[5.015, 5.037], [-5.015, 5.037]], "symbols": "O O Hf Hf O O O O Hf Hf O O O O Hf Hf O O O O Hf Hf O O O O Hf Hf O O O O Hf Hf O O O O Hf Hf O O O O Hf Hf O O O O Hf Hf O O O O Hf Hf O O O O Hf Hf O O O O Hf Hf O O O O Hf Hf O O O O Hf Hf O O O O Hf Hf O O O O Hf Hf O O O O Hf Hf O O O O Hf Hf O O Ti C Ti C Ti C Ti C Ti C Ti C Ti C Ti C Ti C Ti C Ti C Ti C Ti C Ti C Ti C Ti C Ti C Ti C Ti C Ti C Ti C Ti C Ti C Ti C Ti C", "positions_A": "0.04 8.92 39.23; -2.11 5.73 39.19; 1.62 1.88 38.28; -0.77 4.51 38.29; 2.79 3.27 37.52; 0.05 1.09 37.20; 0.11 3.67 36.58; -2.49 5.96 36.45; -1.23 7.45 35.76; -3.89 4.94 35.42; 2.20 3.24 34.82; -0.22 6.21 34.44; -0.20 8.74 34.10; -2.84 5.71 33.70; 1.16 2.44 33.10; -1.20 4.95 32.78; 2.82 3.18 32.21; 0.16 1.18 31.76; 0.16 3.70 31.50; -2.20 5.68 31.03; -1.19 7.48 30.48; -3.87 4.96 30.15; 2.13 3.15 29.61; -0.22 6.22 29.11; -0.22 8.74 28.90; -2.88 5.66 28.39; 1.14 2.44 27.86; -1.19 4.96 27.52; 2.84 3.14 26.99; 0.17 1.18 26.48; 0.18 3.70 26.29; -2.18 5.66 25.77; -1.19 7.48 25.24; -3.88 4.96 24.91; 2.14 3.15 24.35; -0.22 6.22 23.87; -0.23 8.73 23.65; -2.88 5.68 23.16; 1.14 2.43 22.64; -1.21 4.97 22.30; 2.80 3.18 21.63; 0.18 1.17 21.26; 0.19 3.68 21.12; -2.16 5.67 20.50; -1.09 7.45 19.98; -3.88 4.95 19.57; 2.41 3.44 18.89; 0.27 6.17 18.59; -0.20 8.61 18.46; -2.74 5.60 17.97; -0.32 1.84 16.82; -1.07 5.14 17.24; 1.35 2.87 16.48; 0.04 9.85 16.43; 0.40 3.20 39.22; 2.27 6.05 39.08; 1.13 7.56 38.28; 3.66 4.96 38.18; -2.19 3.29 37.54; 0.09 6.14 37.22; 0.18 8.62 36.64; 2.73 5.75 36.35; -1.22 2.41 35.74; 1.15 4.94 35.40; -2.82 3.23 34.85; -0.20 1.18 34.42; -0.18 3.69 34.07; 2.16 5.73 33.66; 1.15 7.49 33.11; 3.81 4.95 32.78; -2.20 3.18 32.22; 0.16 6.22 31.76; 0.16 8.74 31.51; 2.82 5.68 31.02; -1.20 2.44 30.48; 1.14 4.96 30.15; -2.88 3.15 29.61; -0.22 1.18 29.11; -0.22 3.70 28.90; 2.13 5.66 28.39; 1.14 7.48 27.86; 3.82 4.96 27.52; -2.18 3.14 27.00; 0.17 6.22 26.48; 0.17 8.74 26.29; 2.84 5.66 25.77; -1.19 2.44 25.24; 1.14 4.96 24.90; -2.89 3.14 24.38; -0.22 1.18 23.86; -0.23 3.70 23.68; 2.14 5.66 23.14; 1.14 7.47 22.62; 3.83 4.96 22.25; -2.20 3.18 21.75; 0.15 6.21 21.27; 0.20 8.72 21.04; 2.79 5.72 20.53; -1.20 2.46 20.02; 1.18 4.78 19.77; -2.85 3.07 19.00; -0.26 1.15 18.73; -0.31 3.73 18.56; 2.46 5.84 16.82; 1.26 7.64 17.18; 3.20 3.83 16.95; -1.80 3.36 16.51; -0.71 7.08 16.49; -1.72 3.79 6.09; -0.72 1.77 6.00; -0.72 1.77 8.14; -1.72 3.78 8.13; -1.73 3.78 10.26; -0.72 1.76 10.25; -0.70 1.78 12.40; -1.71 3.77 12.38; -1.73 3.79 14.46; -0.65 1.77 14.51; 1.29 2.78 6.09; -2.73 5.80 6.00; -2.72 5.80 8.14; 1.28 2.78 8.13; 1.29 2.78 10.26; -2.72 5.80 10.25; -2.72 5.80 12.37; 1.29 2.78 12.38; 1.34 2.82 14.48; -2.67 5.75 14.50; 2.29 5.80 6.09; 3.29 3.78 6.00; 3.29 3.79 8.14; 2.29 5.80 8.13; 2.29 5.80 10.27; 3.29 3.79 10.25; 3.30 3.79 12.40; 2.28 5.81 12.42; 2.26 5.82 14.49; 3.23 3.82 14.53; -4.73 4.79 6.09; 1.29 7.81 6.00; 1.29 7.82 8.14; -4.73 4.79 8.13; -4.74 4.80 10.26; 1.29 7.81 10.25; 1.28 7.81 12.40; -4.73 4.78 12.38; -4.70 4.80 14.50; 1.29 7.78 14.56; -0.72 6.81 6.09; 0.28 4.79 6.00; 0.28 4.79 8.14; -0.72 6.81 8.13; -0.72 6.81 10.26; 0.28 4.80 10.26; 0.28 4.79 12.37; -0.72 6.82 12.38; -0.72 6.76 14.47; 0.23 4.84 14.56"}, "run_times": ["structure search with the learned potential PET-MAD and D3 (158 atoms): 352 s on 16 vCPUs (AMD EPYC).", "r²SCAN+rVV10 relaxation of the stack in our DFT code (158 atoms): 625 s on 32 vCPUs (AMD EPYC).", "r²SCAN+rVV10 gating of the stack with frozen ions in our DFT code (158 atoms): 710 s on 32 vCPUs (AMD EPYC).", "r²SCAN+rVV10 gating of the stack with relaxed ions in our DFT code (158 atoms): 3,381 s on 60 vCPUs (Intel Xeon).", "r²SCAN+rVV10 dielectric response of the bulk crystal in our DFT code (12 atoms): 57 s on 16 vCPUs (AMD EPYC)."]}